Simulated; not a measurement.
{"series": "Ni(CH3CH(CH2)CH3)(tmeda)Cl* → Ni(CH3C(CH2)CH3)(tmeda)Cl* + H* (CH3CH(CH2)CH3 is isobutyl, C4H9) (tmeda is tetramethylethylenediamine, C6H16N2), on the clean faces of conductors", "what_changes": "the face", "about": "These values are gathered from the members' own records, and the series may have further members that aren't given here. A pair of members is compared in the methods that have both. The methods disagree on it if two put it in opposite orders, each by more than any stated margin, and it's otherwise too close to tell if one is within that margin. Signs are counted likewise. A percentage is null where the mean size is within the margin. Agreement between methods doesn't show that they're right.", "quantities": [{"quantity": "the barrier, as the rise from the reactants to the highest of them, the top and the products, in eV", "methods_and_checks": ["Plane-wave PAW DFT. rev-vdW-DF2 made the structures and vibrations, from starts that learned potentials proposed, and r²SCAN+rVV10, optB88-vdW and RPBE are single points on those structures. optB88-vdW is close kin to rev-vdW-DF2, so their agreement shows little, and RPBE has no dispersion, so it binds large fragments too weakly. A star marks what is adsorbed. Each fragment is alone in its cell on a clean face, where a film that grows is crowded and rough. Energies are electronic, with no zero-point energy unless they say so. Against 15 barriers of small molecules on Ru, Rh, Ir and NiAl, derived from measurements (three are those of functionals that match molecular beams, one of them RPBE), the mean absolute error was 0.41 eV (46% of the mean size) in rev-vdW-DF2, 0.50 (55%) in r²SCAN+rVV10, 0.35 (39%) in optB88-vdW and 0.16 (18%) in RPBE. On average rev-vdW-DF2 put the 7 from the gas 0.56 eV (77%) too low, the 5 splittings on the surface 0.29 eV (31%) too low and the 3 recombinations 0.28 eV (22%) too high. In rev-vdW-DF2, 29 differences between them of over 0.2 eV (0.87 on average) were 58% off, and 86% had the right sign. So rev-vdW-DF2 missed our pass mark (0.2 eV and 25%, with differences under 50% off and 85% right in sign). RPBE met it. Trends between faces are barely tested. No measured case had a halogen, a precursor or a large ligand, or was on Mo or a silicide. In all 26 whole reactions that were checked against tabulated enthalpies (of metal halides, carbonyls and RuO₄), all four methods put the way from the gaseous precursor to the film too far uphill, by a mean 1.6 to 1.9 eV a molecule (47% to 57% of the mean size). Their spread doesn't show this error, and how it's shared among the steps is unknown."], "members": [{"member": "NiAl(100)", "note": "On the lowest proposed path DFT couldn't converge this step's saddle, so the barrier is only an estimate, which may be too high or too low. Further bonds part past its top. ", "r²SCAN+rVV10": 0.59, "optB88-vdW": 1.04, "RPBE": 0.96}, {"member": "NiAl(110)", "rev-vdW-DF2": 1.29, "r²SCAN+rVV10": 1.36, "optB88-vdW": 1.35, "RPBE": 1.52}, {"member": "Ni₂Al₃(10-11)", "note": "Further bonds part past its top. Ni(CH3CH(CH2)CH3)(tmeda)Cl* has a moment in r²SCAN+rVV10 that differs from rev-vdW-DF2's by over 2 μB, so that energy may include the slab's own magnetism. Ni(CH3C(CH2)CH3)(tmeda)Cl* has a moment in r²SCAN+rVV10 that differs from rev-vdW-DF2's by over 2 μB, so that energy may include the slab's own magnetism. Ni(CH3C(CH2)CH3)(tmeda)Cl* has a pose 1.04 eV lower in rev-vdW-DF2 that counts as broken, though its Ni–N distance is only 2.49 Å, so its energy depends on where a bond is taken to end. The top has a moment in r²SCAN+rVV10 that differs from rev-vdW-DF2's by over 2 μB, so that energy may include the slab's own magnetism.", "rev-vdW-DF2": 0.82, "r²SCAN+rVV10": 0.97, "optB88-vdW": 0.79, "RPBE": 0.99}]}, {"quantity": "the reaction's energy, in eV", "methods_and_checks": ["Plane-wave PAW DFT. rev-vdW-DF2 made the structures and vibrations, from starts that learned potentials proposed, and r²SCAN+rVV10, optB88-vdW and RPBE are single points on those structures. optB88-vdW is close kin to rev-vdW-DF2, so their agreement shows little, and RPBE has no dispersion, so it binds large fragments too weakly. A star marks what is adsorbed. Each fragment is alone in its cell on a clean face, where a film that grows is crowded and rough. Energies are electronic, with no zero-point energy unless they say so. Against 9 binding energies of H, O and small molecules on Ru, Rh and Ir, derived from measurements, the mean absolute error was 0.33 eV (29% of the mean size) in rev-vdW-DF2, 0.49 (43%) in r²SCAN+rVV10, 0.33 (29%) in optB88-vdW and 0.29 (25%) in RPBE. In rev-vdW-DF2, all of them were too strong. RPBE's error is mostly that of NH₃ and two alkanes, which it binds too weakly or not at all. In rev-vdW-DF2, 7 differences between them of over 0.2 eV (0.61 on average) were 25% off, and 100% had the right sign. So rev-vdW-DF2 missed our pass mark (0.2 eV and 25%, with differences under 50% off and 85% right in sign). Trends between faces are barely tested. No measured case had a halogen, a precursor or a large ligand, or was on Mo or a compound. In all 26 whole reactions that were checked against tabulated enthalpies (of metal halides, carbonyls and RuO₄), all four methods put the way from the gaseous precursor to the film too far uphill, by a mean 1.6 to 1.9 eV a molecule (47% to 57% of the mean size). Their spread doesn't show this error, and how it's shared among the steps is unknown."], "members": [{"member": "NiAl(110)", "rev-vdW-DF2": 0.2, "r²SCAN+rVV10": -0.19, "optB88-vdW": 0.25, "RPBE": -0.11}, {"member": "Ni₂Al₃(10-11)", "note": "Ni(CH3CH(CH2)CH3)(tmeda)Cl* has a moment in r²SCAN+rVV10 that differs from rev-vdW-DF2's by over 2 μB, so that energy may include the slab's own magnetism. Ni(CH3C(CH2)CH3)(tmeda)Cl* has a moment in r²SCAN+rVV10 that differs from rev-vdW-DF2's by over 2 μB, so that energy may include the slab's own magnetism. Ni(CH3C(CH2)CH3)(tmeda)Cl* has a pose 1.04 eV lower in rev-vdW-DF2 that counts as broken, though its Ni–N distance is only 2.49 Å, so its energy depends on where a bond is taken to end.", "rev-vdW-DF2": -0.12, "r²SCAN+rVV10": 0.0, "optB88-vdW": -0.16, "RPBE": -0.32}], "agreement": {"margin": 0.05, "all methods but RPBE": {"on_each_member's_sign": {"agree": 0, "disagree": 1, "too_close_to_tell": 1}, "on_each_pair's_order": {"agree": 0, "disagree": 1}}, "all methods": {"on_each_member's_sign": {"agree": 0, "disagree": 1, "too_close_to_tell": 1}, "on_each_pair's_order": {"agree": 0, "disagree": 1}}, "r²SCAN+rVV10 against rev-vdW-DF2": {"on_each_member's_sign": {"agree": 0, "disagree": 1, "too_close_to_tell": 1}, "on_each_pair's_order": {"agree": 0, "disagree": 1}, "mean_difference": -0.135, "mean_absolute_difference_as_percent_of_the_mean_size": 159.4, "mean_absolute_difference_in_changes_between_members_as_percent_of_their_mean_size": 159.4}, "optB88-vdW against rev-vdW-DF2": {"on_each_member's_sign": {"agree": 2, "disagree": 0}, "on_each_pair's_order": {"agree": 1, "disagree": 0}, "mean_difference": 0.005, "mean_absolute_difference_as_percent_of_the_mean_size": 28.1, "mean_absolute_difference_in_changes_between_members_as_percent_of_their_mean_size": 28.1}, "RPBE against rev-vdW-DF2": {"on_each_member's_sign": {"agree": 1, "disagree": 1}, "on_each_pair's_order": {"agree": 1, "disagree": 0}, "mean_difference": -0.255, "mean_absolute_difference_as_percent_of_the_mean_size": 159.4, "mean_absolute_difference_in_changes_between_members_as_percent_of_their_mean_size": 34.4}}}]}